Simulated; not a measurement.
{"material": "amorphous Ge₂₀Te₆₇S₁₃", "family": "selector and phase-change alloys", "design": {"base": "Te", "second": "S", "second_percent": 13, "third": "Ge", "third_percent": 20, "fourth": null, "fourth_percent": 0}, "nominal_atomic_percent": {"Ge": 20.0, "S": 13.0, "Te": 67.0}, "method": "A learned potential (a NEP) cooled 6 melts of about 100 atoms (starting temperature 1200 K) at 0.7 K/ps, under 0.3 GPa, and another, PET-MAD, annealed them. r²SCAN+rVV10 then relaxed each glass's atoms and volume at 0 K. The melts were cooled under a load, which was chosen to bring six trial glasses near their measured densities. So fast a quench leaves more disorder than a real glass has, and the composition may really crystallise or unmix. VASP then calculated the cells in r²SCAN+rVV10 at one k-point, without spin. A cell counts as relaxed if no force is over 0.15 eV/Å. A learned potential proposes how the ions follow a strain or a field, and directions in which it slides are pinned. That can leave one cell's modulus a fifth too high. The moduli are Voigt's averages, an upper bound. Neighbours are counted within 0.4 Å of the sum of their covalent radii but not across four-membered rings, and their means are over the atoms. The mean bond length averages each kind of bond's median. The formation energy is from the elements' crystals and molecules, whose runs had their own cutoff and k-meshes, with no correction. The electrons' responses are plain r²SCAN's. The spectrum is of independent electrons on a finer mesh, with the empty bands raised by HSE06's shift. Tauc's line is fitted where α is 100,000 to 400,000 per cm. The index is at 1550 nm, from that spectrum alone. The index leaves out the defects' absorption, below the Tauc gap or under 0.25 eV in r²SCAN. A nearly gapless cell's index can be a fifth from the others'.", "check_against_measurements": {"summary": "Against measurements on chalcogenide films and glasses, this method's mean error, and its root-mean-square error in a change, were: density 3% low and 4% (32 cases, and 1 with no value); Young's modulus 14% low and 20% (32 cases); index 7% high and 11% (18 cases); dielectric constant κ 4% high and 24% (8 cases, and 2 with no value); Tauc gap 22% low and 29% (27 cases). Over amorphous materials of all sorts, they were 1% high and 2% for 50 bond lengths, and 1% high and 13% for 53 coordination numbers. Between like materials the Tauc gap did no better than predicting no change. There were too few cases to judge dielectric constant κ. No formation energy or thermal conductivity was compared.", "properties": {"density": {"bar": "met", "least_change_taken_as_resolved": "10%"}, "Young's modulus": {"bar": "missed, with an error in a change of 20%, against a bar of 13% and 44% for predicting no change", "least_change_taken_as_resolved": "22%"}, "refractive index": {"bar": "missed, with an error in a change of 11%, against a bar of 3.5% and 22% for predicting no change", "least_change_taken_as_resolved": "13%"}, "mean bond length": {"bar": "missed, with an error in a change of 2.7% among films, against a bar of 2% and 22% for predicting no change", "least_change_taken_as_resolved": "4%"}, "mean coordination number": {"bar": "missed, with an error in a change of 13% (15% among films), against a bar of 10% and 69% for predicting no change", "least_change_taken_as_resolved": "17%"}}, "failed": {"Tauc gap, between like materials": "an error in a change of 29%, against a bar of 9% and 24% for predicting no change"}}, "remarks": ["Tauc's line is fitted to the cells' mean r²SCAN spectrum of independent electrons, raised by that much, where α is 100,000 to 400,000 cm⁻¹."], "density_g_per_cm3": {"mean": 5.108, "standard_error": 0.023, "cells": 6}, "youngs_modulus_gpa": {"mean": 19.863, "standard_error": 0.754, "cells": 6}, "refractive_index": {"mean": 4.139, "standard_error": 0.107, "cells": 4}, "tauc_gap_ev": {"mean": 0.663, "standard_error": 0.043, "cells": 4}, "mean_coordination": {"mean": 2.503, "standard_error": 0.028, "cells": 6}, "mean_bond_length_angstrom": {"mean": 2.629, "standard_error": 0.005, "cells": 6}, "formation_energy_ev_per_atom": {"mean": 0.018, "standard_error": 0.002, "cells": 6}, "reuss_lower_bound_on_youngs_modulus_gpa": 17.833, "neighbours": {"Ge": {"Ge": {"number": 0.15, "median_distance_angstrom": 2.525}, "S": {"number": 1.292, "median_distance_angstrom": 2.253}, "Te": {"number": 2.392, "median_distance_angstrom": 2.631}}, "S": {"Ge": {"number": 1.987, "median_distance_angstrom": 2.253}, "Te": {"number": 0.026, "median_distance_angstrom": 2.421}}, "Te": {"Ge": {"number": 0.714, "median_distance_angstrom": 2.631}, "Te": {"number": 1.483, "median_distance_angstrom": 2.829}}}, "spectrum": {"note": "Near and below the gap it includes the defect states that so fast a quench leaves.", "photon_energy_ev": [0.2, 0.7, 1.2, 1.7, 2.2, 2.7, 3.2, 3.7], "epsilon_2": [0.0, 3.768, 6.715, 11.859, 15.003, 14.654, 12.365, 10.17]}, "notes_on_the_results": {"remarks": ["Cell 1 gave no response to a field. Its Born charges missed their sum rule by over 0.1 e an atom, as a stalled run's can, and it is left out.", "Cell 2 gave no response to a field. The electrons didn't reach self-consistency.", "Cell 4 gave no response to a field. Its gap in r²SCAN is under 0.25 eV, which is too narrow for a finite field.", "HSE06's highest filled and lowest empty levels at Γ, which may be a defect's, lie 0.55, 0.64, 0.92, 0.22 eV apart in the cells. It puts the six levels on each side of the gap 0.33 eV further apart, on average, than r²SCAN does.", "The cells' own indices are 4.013, 4.442, 4.040, 4.068, and those cells' mean density is 5.115 g/cm³.", "These cells' mean spectrum absorbs at the index's wavelength (α is about 30,000 cm⁻¹), so that figure is the real part."]}, "run_times": ["melt and quench on a learned NEP in LAMMPS, and an anneal on PET-MAD-S 1.6, 6 runs (100 atoms): 1,274 to 1,380 s each on 4 vCPUs (AMD EPYC).", "r²SCAN+rVV10 relaxation in VASP, 6 runs (100 atoms): 1,036 to 2,073 s each on 16 vCPUs (AMD EPYC, Intel Xeon).", "r²SCAN response to a field in VASP, 2 runs (100 atoms): 2,952 to 6,886 s each on 16 vCPUs (AMD EPYC).", "r²SCAN+rVV10 elastic constants in VASP, 6 runs (100 atoms): 1,084 to 1,843 s each on 16 vCPUs (AMD EPYC, Intel Xeon).", "HSE06 levels in VASP, 4 runs (100 atoms): 237 to 325 s each on 16 vCPUs (AMD EPYC, Intel Xeon).", "r²SCAN optical spectrum in VASP, 4 runs (100 atoms): 706 to 989 s each on 16 vCPUs (AMD EPYC).", "r²SCAN response to a field in VASP, with no result, 2 runs: 119 to 6,961 s each on 16 vCPUs (AMD EPYC, Intel Xeon).", "r²SCAN+rVV10 force constants in VASP (100 atoms): 766 s on 16 vCPUs (Intel Xeon)."]}